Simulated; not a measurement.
{"material": "amorphous SiO₂/largely crystalline HfO₂ with an oxide layer of 75% Sc and 25% Ba", "family": "dipole layers between amorphous silica and largely crystalline hafnia", "design": {"dopant": "Ba", "codopant": "Sc", "share": 75}, "added_cations_1e14_per_cm2": {"Ba": 1.81, "Sc": 5.44}, "method": "Learned potentials made this structure. NEP89 quenched the two films, and PET-MAD relaxed them, and then, with every mass set to 25 u, melted the middle of the stack at 5000 K, held it at 3200 K for 4.5 ps, cooled it to 1400 K in 9 ps and then to 100 K, and relaxed it. r²SCAN at 500 eV (PAW, Γ point, dipole correction) then relaxed it for up to 12 steps, towards 0.12 eV/Å. Atoms tagged 0 stayed where the potentials put them, and those tagged 2 moved as one body. The undoped stacks' and crystalline oxides' values were calculated beforehand in the DFT code, with the same PAW files. A threshold shift is the vacuum step of a blank, which is the same stack with a layer of HfO₂, less this stack's.", "check_against_measurements": "This method missed its check: for six elements, differences between mean shifts were 0.32 V off, where 0.25 was allowed and predicting no change gives 0.44. That supports a large change's direction, and not its size. The other quantities are unchecked. No measured shift was compared for Ba. Measured with Sc alone, in other stacks: −0.05 V for a whole film of its oxide, with fixed charge taken out (Adachi et al., ECS Transactions 11(4), 157, 2007).", "limits": "There is no silicon channel, gate metal or fixed charge, and the layer was put at the interface by hand. The potentials have no explicit long-range electrostatics. PET-MAD's energies favour large dipoles more than r²SCAN's do, so it probably exaggerates differences between layers. The slab's free faces can set its gap. The melt's height is fixed by an assumed volume for each oxide, which the added thickness mostly repeats.", "note": "This is one small glass. Its step scatters from glass to glass by 0.6 to 1.2 V, depending on the layer, so only the mean of many is a prediction. A state's shares are as the DFT code divides it among the atoms, and another division would give other shares.", "zero_of_the_shifts": "The blank only adds HfO₂ to HfO₂, which should shift nothing, yet its vacuum step lies 0.26 ± 0.05 V from that of the stack with no layer, for an unknown cause. So the zero of these shifts is unsure by about that much, and those from the blank were mostly more negative than the measured ones.", "threshold_shift_of_all_cells_V": {"mean": -0.555, "standard_error": 0.081, "cells": 128, "mean_from_the_stack_with_no_layer": -0.291}, "r2SCAN": {"vacuum_step_hafnia_less_silica_eV": -1.156, "slab_gap_eV": 4.499, "highest_filled_state_shares": {"O": 0.95, "Si": 0.0, "Hf": 0.05, "Sc": 0.0, "Ba": 0.0}, "lowest_empty_state_shares": {"O": 0.35, "Si": 0.03, "Hf": 0.18, "Sc": 0.43, "Ba": 0.01}, "threshold_shift_V": -0.702, "largest_force_left_eV_per_angstrom": 0.08, "dopants": {"Ba": {"effective_coordination_number": 7.28, "oxygen_bond_angstrom": 2.836, "share_of_its_oxygens_on_Si": 0.18, "share_of_its_oxygens_on_Hf": 0.88}, "Sc": {"effective_coordination_number": 4.77, "oxygen_bond_angstrom": 2.082, "share_of_its_oxygens_on_Si": 0.26, "share_of_its_oxygens_on_Hf": 0.83}}, "Si_O_Si_bridges": 45, "oxygens_on_one_Si": 7, "O_O_bonds": 0}, "structure_from_the_learned_potentials": {"cell_angstrom": [10.5, 10.5, 29.0], "elements": "O O Si O Si O O O O O Si Si O O O O O O O Si O O Si O O O O O Si O O O O Si O Si O Si O O Si O O O Si O O O Si O Si Si Si Si Si O O O O O O O O O Si Si Si Si O Si O Si Hf O O O Hf Hf O O O O O O Hf Hf O O O O O O O O O O O O O O O Hf Hf O O Hf Hf O O Hf Hf O O O Hf O O Hf Hf Hf O Hf O O O O O Hf O O Hf Hf O Hf O O O O Hf Hf O O Hf Hf O Sc Sc O O O Ba O O O Sc Sc Sc Ba O Sc O O O", "tags": "0001001101111000001110110011010100000101011001001011111111001111100000001122122121212221211112212222221121111222212211221121211222112111121211121111111111111111111", "positions_angstrom": [[3.497, 2.172, 6.301], [4.709, 10.22, 8.628], [0.591, 2.062, 8.663], [7.432, 2.568, 9.339], [2.102, 1.363, 6.311], [1.678, 7.81, 5.203], [2.178, 2.464, 12.424], [3.646, 4.565, 12.472], [9.574, 1.588, 8.319], [8.393, 0.443, 10.584], [7.105, 4.076, 9.778], [9.75, 5.203, 11.431], [5.784, 4.178, 10.759], [1.025, 2.388, 5.645], [9.637, 4.157, 6.394], [4.038, 8.484, 5.855], [7.383, 0.137, 8.27], [5.687, 0.768, 6.461], [5.151, 8.239, 10.381], [4.79, 5.235, 11.492], [10.133, 6.444, 10.493], [10.448, 8.305, 8.936], [4.627, 1.059, 9.684], [8.509, 4.526, 10.544], [1.365, 6.654, 7.583], [8.922, 6.267, 8.014], [2.058, 9.856, 14.307], [2.386, 8.003, 9.852], [2.509, 8.99, 5.961], [0.803, 2.011, 10.247], [2.26, 10.498, 5.436], [3.185, 1.018, 10.384], [4.19, 7.248, 8.231], [8.236, 1.189, 9.138], [9.948, 6.637, 5.668], [6.011, 10.142, 7.602], [7.526, 5.428, 5.974], [3.89, 7.428, 9.77], [5.747, 3.474, 6.375], [7.21, 3.113, 12.668], [4.978, 2.168, 6.915], [9.488, 9.436, 12.398], [0.699, 4.533, 11.843], [4.911, 2.234, 8.558], [9.001, 5.64, 6.522], [7.773, 7.465, 9.965], [5.216, 6.1, 6.335], [1.629, 1.094, 7.859], [2.007, 4.049, 12.774], [0.963, 3.523, 8.022], [6.534, 7.685, 11.027], [9.288, 7.169, 9.316], [6.284, 1.802, 12.459], [1.876, 1.356, 11.285], [0.51, 9.796, 13.195], [3.849, 5.967, 10.421], [5.933, 6.423, 11.978], [1.73, 4.354, 14.326], [6.573, 4.87, 8.428], [2.074, 9.091, 7.513], [5.272, 1.798, 13.741], [5.638, 1.307, 11.007], [10.219, 0.195, 14.302], [1.272, 0.032, 11.939], [8.131, 10.09, 11.951], [6.244, 4.941, 6.821], [4.938, 7.596, 6.863], [1.471, 7.997, 8.509], [6.199, 8.6, 7.135], [1.042, 6.544, 5.984], [1.518, 5.007, 5.701], [0.704, 3.779, 6.42], [2.873, 9.406, 19.73], [4.216, 3.03, 18.926], [6.339, 6.49, 21.982], [9.839, 3.967, 21.792], [6.248, 4.143, 19.483], [8.089, 5.374, 22.274], [8.085, 9.253, 23.728], [8.86, 5.653, 15.523], [6.339, 3.965, 21.79], [8.12, 4.882, 20.086], [2.838, 6.489, 21.984], [3.742, 6.789, 14.294], [4.588, 5.375, 22.274], [1.087, 0.127, 22.26], [8.092, 6.814, 23.794], [9.46, 2.23, 18.887], [9.838, 1.246, 21.974], [7.722, 1.06, 16.199], [7.986, 10.23, 20.02], [10.169, 4.917, 17.808], [4.614, 5.254, 20.156], [4.586, 9.254, 23.732], [4.589, 6.814, 23.797], [1.046, 5.34, 20.185], [6.336, 9.218, 21.778], [4.587, 4.0, 23.743], [9.839, 6.492, 21.972], [4.586, 1.559, 23.789], [9.839, 9.22, 21.776], [6.339, 7.964, 23.365], [6.408, 8.924, 19.568], [4.558, 1.224, 16.344], [2.838, 9.215, 21.778], [8.004, 4.338, 14.09], [9.979, 4.09, 19.546], [6.618, 2.194, 18.934], [6.48, 4.848, 17.721], [1.087, 5.375, 22.273], [9.839, 7.962, 23.359], [1.089, 4.001, 23.745], [1.088, 1.558, 23.791], [6.246, 10.219, 18.016], [2.838, 7.964, 23.365], [2.838, 1.241, 21.973], [9.411, 3.213, 15.05], [6.05, 0.527, 15.121], [9.838, 2.708, 23.372], [6.338, 2.707, 23.37], [1.382, 2.941, 19.299], [2.155, 7.819, 14.717], [8.087, 4.0, 23.746], [0.637, 8.13, 13.372], [2.837, 3.965, 21.789], [4.551, 8.129, 19.243], [7.506, 7.63, 18.595], [4.587, 0.125, 22.258], [1.084, 6.813, 23.794], [6.338, 1.242, 21.976], [0.814, 1.187, 18.506], [2.812, 4.4, 19.541], [8.088, 1.558, 23.793], [4.808, 1.216, 18.442], [4.648, 0.053, 20.136], [6.386, 5.246, 14.708], [2.03, 7.892, 18.885], [1.087, 9.253, 23.731], [3.645, 7.213, 17.697], [8.088, 0.128, 22.259], [7.32, 0.59, 12.999], [0.639, 6.792, 15.552], [8.047, 0.829, 18.302], [2.838, 2.707, 23.368], [7.665, 7.826, 15.109], [2.723, 0.152, 16.01], [5.67, 7.424, 14.575], [9.048, 5.643, 12.867], [2.863, 8.618, 16.462], [1.231, 1.492, 16.513], [4.213, 4.221, 15.499], [2.857, 0.337, 18.218], [5.323, 7.056, 16.571], [2.968, 5.345, 17.744], [7.26, 6.451, 16.858], [9.774, 1.319, 15.702], [9.4, 7.268, 14.376], [10.019, 7.963, 19.402], [1.097, 10.395, 20.091], [0.144, 4.817, 15.907], [7.048, 8.852, 11.989], [5.246, 9.372, 14.715], [9.817, 0.033, 17.649]]}, "structure_after_r2SCAN": {"cell_angstrom": [10.5, 10.5, 29.0], "elements": "O O Si O Si O O O O O Si Si O O O O O O O Si O O Si O O O O O Si O O O O Si O Si O Si O O Si O O O Si O O O Si O Si Si Si Si Si O O O O O O O O O Si Si Si Si O Si O Si Hf O O O Hf Hf O O O O O O Hf Hf O O O O O O O O O O O O O O O Hf Hf O O Hf Hf O O Hf Hf O O O Hf O O Hf Hf Hf O Hf O O O O O Hf O O Hf Hf O Hf O O O O Hf Hf O O Hf Hf O Sc Sc O O O Ba O O O Sc Sc Sc Ba O Sc O O O", "tags": "0001001101111000001110110011010100000101011001001011111111001111100000001122122121212221211112212222221121111222212211221121211222112111121211121111111111111111111", "positions_angstrom": [[3.497, 2.172, 6.301], [4.709, 10.22, 8.628], [0.591, 2.062, 8.663], [7.405, 2.539, 9.298], [2.102, 1.363, 6.311], [1.678, 7.81, 5.203], [2.093, 2.25, 12.476], [3.724, 4.224, 12.244], [9.574, 1.588, 8.319], [8.467, 0.414, 10.546], [7.156, 4.054, 9.741], [9.902, 5.076, 11.248], [5.881, 4.163, 10.76], [1.025, 2.388, 5.645], [9.637, 4.157, 6.394], [4.038, 8.484, 5.855], [7.383, 0.137, 8.27], [5.687, 0.768, 6.461], [5.174, 8.2, 10.35], [4.832, 5.18, 11.482], [10.247, 6.364, 10.376], [10.448, 8.305, 8.936], [4.663, 1.04, 9.662], [8.637, 4.45, 10.366], [1.365, 6.654, 7.583], [8.922, 6.267, 8.014], [2.231, 9.375, 13.844], [2.392, 7.973, 9.851], [2.509, 8.99, 5.961], [0.817, 1.976, 10.238], [2.26, 10.498, 5.436], [3.243, 1.052, 10.387], [4.19, 7.248, 8.231], [8.236, 1.189, 9.138], [9.948, 6.637, 5.668], [6.011, 10.142, 7.602], [7.526, 5.428, 5.974], [3.895, 7.394, 9.773], [5.747, 3.474, 6.375], [7.506, 2.862, 12.358], [4.978, 2.168, 6.915], [9.596, 9.11, 12.037], [0.852, 4.405, 11.648], [4.911, 2.234, 8.558], [9.001, 5.64, 6.522], [7.83, 7.439, 9.931], [5.216, 6.1, 6.335], [1.629, 1.094, 7.859], [2.109, 3.88, 12.617], [0.963, 3.523, 8.022], [6.566, 7.633, 10.945], [9.335, 7.148, 9.298], [6.503, 1.619, 12.31], [1.88, 1.24, 11.226], [0.65, 9.392, 12.863], [3.881, 5.938, 10.438], [6.043, 6.368, 11.899], [1.91, 4.33, 14.145], [6.573, 4.87, 8.428], [2.074, 9.091, 7.513], [5.55, 1.614, 13.621], [5.75, 1.144, 10.922], [10.324, -0.409, 14.086], [1.298, -0.164, 11.687], [8.267, 9.91, 11.808], [6.244, 4.941, 6.821], [4.938, 7.596, 6.863], [1.471, 7.997, 8.509], [6.199, 8.6, 7.135], [1.042, 6.544, 5.984], [1.518, 5.007, 5.701], [0.704, 3.779, 6.42], [3.17, 8.903, 19.274], [4.543, 2.54, 18.506], [6.658, 5.937, 21.516], [10.158, 3.414, 21.326], [6.548, 3.642, 19.036], [8.408, 4.822, 21.808], [8.404, 8.701, 23.261], [8.99, 5.406, 15.259], [6.658, 3.412, 21.324], [8.422, 4.35, 19.626], [3.158, 5.936, 21.517], [3.925, 6.552, 13.534], [4.907, 4.822, 21.808], [1.406, -0.426, 21.793], [8.411, 6.262, 23.328], [9.823, 1.804, 18.201], [10.157, 0.693, 21.508], [8.075, 0.695, 15.839], [8.285, 9.697, 19.555], [10.424, 4.654, 17.509], [4.917, 4.754, 19.703], [4.905, 8.702, 23.265], [4.908, 6.261, 23.331], [1.371, 4.801, 19.745], [6.655, 8.665, 21.312], [4.906, 3.448, 23.277], [10.158, 5.939, 21.506], [4.906, 1.006, 23.322], [10.158, 8.668, 21.31], [6.658, 7.411, 22.898], [6.662, 8.456, 19.093], [4.889, 0.926, 16.012], [3.158, 8.662, 21.311], [8.236, 4.049, 13.84], [10.297, 3.578, 19.099], [6.956, 1.696, 18.546], [6.656, 4.346, 17.252], [1.406, 4.822, 21.806], [10.158, 7.41, 22.893], [1.408, 3.448, 23.278], [1.407, 1.005, 23.324], [6.561, 9.758, 17.509], [3.158, 7.411, 22.898], [3.157, 0.689, 21.506], [9.711, 2.937, 14.743], [6.361, 0.153, 14.861], [10.158, 2.155, 22.906], [6.657, 2.154, 22.904], [1.693, 2.419, 18.824], [2.276, 7.353, 14.203], [8.406, 3.448, 23.28], [0.735, 7.717, 12.918], [3.156, 3.412, 21.322], [4.812, 7.64, 18.716], [7.695, 7.129, 18.118], [4.906, -0.427, 21.792], [1.403, 6.261, 23.328], [6.657, 0.689, 21.51], [1.189, 0.658, 17.986], [3.115, 3.866, 19.117], [8.407, 1.006, 23.326], [5.14, 0.74, 18.04], [4.976, -0.491, 19.682], [6.569, 4.871, 14.383], [2.263, 7.409, 18.452], [1.406, 8.7, 23.264], [3.796, 6.708, 17.261], [8.407, -0.424, 21.792], [7.536, 0.401, 12.922], [0.71, 6.59, 15.249], [8.398, 0.35, 17.876], [3.157, 2.155, 22.902], [7.698, 7.592, 14.721], [3.193, -0.433, 15.497], [5.744, 7.201, 14.156], [9.194, 5.446, 12.681], [3.035, 8.066, 15.957], [1.606, 0.945, 16.013], [4.507, 3.659, 15.265], [3.22, -0.219, 17.724], [5.387, 6.574, 16.054], [3.177, 4.827, 17.324], [7.327, 6.012, 16.391], [10.111, 0.981, 15.325], [9.507, 7.078, 14.114], [10.255, 7.397, 18.86], [1.438, 9.929, 19.629], [0.326, 4.614, 15.61], [7.066, 8.798, 11.909], [5.181, 9.161, 14.533], [10.151, -0.492, 17.246]]}, "run_times": ["melt and quench of 2 cells with the learned potential PET-MAD, 64 runs (163 atoms): 2,089 to 5,390 s each on 4 vCPUs (AMD EPYC, Intel Xeon).", "r²SCAN relaxation, 128 runs (163 atoms): 116 to 1,160 s each on 16 vCPUs (AMD EPYC, Intel Xeon).", "HSE06 single point, 4 runs (163 atoms): 442 to 1,558 s each on 16 vCPUs (AMD EPYC, Intel Xeon)."]}